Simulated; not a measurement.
{"formula": "C2H14N6O6P2Zn", "space_group": "Fdd2", "property": "Bader charges", "method": {"name": "r²SCAN+rVV10, with Bader's analysis of the density", "program": "our DFT code", "known_error": "In our tests on over 100 crystals, our DFT code's and VASP's mean charges of an element differed by 0.01 e in the median, and by about 0.3 e at most, in perchlorates, where our DFT code's match a calculation with all the electrons."}, "notes": ["Sites are numbered by element in the order of the structure's list, and are given only where an element's atoms differ by 0.05 e or more.", "A Bader charge is not an oxidation state: in a salt it's usually smaller, and in an alloy it also counts how the atoms share the space.", "Our own script averages the atoms' charges, and gives any maximum of the density on a bond between two like atoms of a non-metal or metalloid to those atoms.", "The remaining notes are on the crystal's structure and ground state.", "The gap in r²SCAN+rVV10 is typically 20 to 30% too narrow, by our tests."], "values": {"mean_charges_e": {"Zn": 1.39, "C": 1.85, "P": 3.66, "O": -1.53, "N": -1.33, "H": 0.34}, "charges_of_unlike_sites_e": {"H1": 0.51, "H2": 0.49, "H3": -0.6, "H4": 0.48, "H5": 0.5, "H6": 0.5, "H7": 0.49}, "mean_basin_volumes_Å3": {"Zn": 11.1, "C": 4.5, "P": 3.7, "O": 17.1, "N": 17.6, "H": 3.7}}, "structure": {"cell": {"a": 11.465, "b": 14.993, "c": 14.33}, "sites": [["Zn", "8a", 0, 0, 0.0002], ["C", "16b", 0.1174, 0.1129, 0.5571], ["P", "16b", 0.1224, 0.1708, 0.0774], ["O", "16b", 0.0443, 0.0888, 0.0912], ["O", "16b", 0.0965, 0.224, 0.9908], ["O", "16b", 0.1184, 0.2281, 0.1672], ["N", "16b", 0.0365, 0.1142, 0.6238], ["N", "16b", 0.0553, 0.2968, 0.8068], ["N", "16b", 0.1202, 0.1762, 0.4923], ["H", "16b", -0.0042, 0.291, 0.7546], ["H", "16b", 0.0196, 0.3339, 0.1306], ["H", "16b", 0.012, 0.3889, 0.3219], ["H", "16b", 0.0435, 0.0691, 0.6759], ["H", "16b", 0.052, 0.2196, 0.4883], ["H", "16b", 0.0703, 0.423, 0.6899], ["H", "16b", 0.059, 0.2519, 0.8595]], "relaxed_in": "r²SCAN+rVV10", "starting_structure": "a measured one from the Crystallography Open Database"}, "ground_state": {"method": "r²SCAN+rVV10", "program": "our DFT code", "energy_above_hull_meV_per_atom": 67, "magnetic_order": "none"}, "notes_on_the_results": {"notes": ["The basins leave out 7% of the cell, where the density is under 0.001 electrons per bohr³."]}, "run_times": {"this_property": ["Our DFT code, r²SCAN+rVV10 single point with Bader charges (62 atoms, 4×4×4 k-mesh): 49 s on 16 vCPUs (AMD EPYC)."]}}